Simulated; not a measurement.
{"formula": "La2AuGaTe5", "space_group": "Cmc2_1", "property": "band gap", "method": {"name": "HSE06, without phonons or spin–orbit coupling, but for the values that name the coupling", "program": "dft", "known_error": "In our tests on 27 semiconductors to which it gave under 1 eV, HSE06 missed the measured gap by 0.2 eV on average."}, "notes": ["HSE06's band edges were sought on its k-mesh, at points where the ground state's bands lie at or near their edges, and where its own levels pointed to a narrower gap. So a place that symmetry doesn't fix is usually taken from those bands, and is only rough.", "The change that spin–orbit coupling makes to the gap is from HSE06 made self-consistent with it.", "The gap with the coupling is the one to compare with measurement.", "In our tests on 16 gaps under 4 eV, HSE06 with the coupling was 0.2 eV narrower than measured on average, and it can be 1 eV narrower in an ionic crystal.", "Coordinates of k are in the reciprocal axes of the conventional cell.", "The remaining notes are on the crystal's structure and ground state.", "The ground state's band edges weren't searched for again with spin–orbit coupling, so its gap with that may be too wide. The ground state's two gaps alone don't show whether spin–orbit coupling has inverted the bands."], "caution": "Some of these results are doubtful; see the notes after them.", "values": {"band_gap_eV": 0.45, "gap_type": "indirect, but nearly direct", "valence_top_at": "near k = (0.07, 0, 0)", "conduction_bottom_at": "Γ", "least_direct_gap_eV": 0.47, "least_direct_gap_at": "Γ", "band_gap_with_spin_orbit_eV": 0.26, "gap_type_with_spin_orbit": "direct, or nearly so", "least_direct_gap_with_spin_orbit_eV": 0.26}, "structure": {"cell": {"a": 4.426, "b": 19.579, "c": 12.845}, "sites": [["La", "4a", 0, 0.114, 0], ["La", "4a", 0, 0.1289, 0.3815], ["Au", "4a", 0, 0.2633, 0.5604], ["Ga", "4a", 0, 0.4201, 0.2217], ["Te", "4a", 0, 0.0428, 0.616], ["Te", "4a", 0, 0.3102, 0.0372], ["Te", "4a", 0, 0.3103, 0.3393], ["Te", "4a", 0, 0.3696, 0.689], ["Te", "4a", 0, 0.4986, 0.3962]], "relaxed_in": "r²SCAN+rVV10", "starting_structure": "a calculated one from the Alexandria database"}, "ground_state": {"method": "r²SCAN+rVV10", "program": "dft", "energy_above_hull_meV_per_atom": 74, "band_gap_eV": 0.21, "band_gap_with_spin_orbit_eV": 0.07, "magnetic_order": "none"}, "notes_on_the_results": {"notes": ["At their nearest, the two edges' k-points lie 0.10 Å⁻¹ apart.", "In so narrow a gap the coupling may have inverted the bands, which this calculation doesn't check."]}, "run_times": {"this_property": ["HSE06 single point with band energies, 4 runs (18 atoms): from 34 s (24 k-points, bands at 3 k-points) to 60 s (20 k-points, bands at 5 k-points) on 32 vCPUs (AMD EPYC), summing to 3.1 min.", "HSE06 single point with band energies, 2 runs (18 atoms, 10 k-points, bands at 4 k-points): 40 to 49 s each on 16 vCPUs (AMD EPYC).", "HSE06+SOC single point with band energies, 3 runs (18 atoms, 20 k-points): from 16 min (bands at 1 k-point) to 27 min (bands at 5 k-points) on 8 vCPUs (AMD EPYC), summing to 70 min.", "Together these used 11 vCPU-hours."]}}